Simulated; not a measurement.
{"formula": "IrIn2Ga", "space_group": "I4_1/amd", "property": "Mössbauer parameters", "of": {"nucleus": "193Ir"}, "method": {"name": "r²SCAN", "program": "dft", "known_error": "These runs use's own PAW data, which differ from the ground state's."}, "notes": ["Spin–orbit coupling is left out, which can move the gradients at and beside Ir and In. In our tests it moved some heavy elements' by next to nothing, and Bi's in Bi₂Se₃ by over half.", "The remaining notes are on the crystal's structure and ground state.", "In an intermetallic compound, boride, carbide or silicide of a transition metal, the gap in r²SCAN can be too wide as well as too narrow."], "structure": {"origin_choice": 2, "cell": {"a": 10.023, "c": 4.784}, "sites": [["Ir", "4a", 0, 0.75, 0.125], ["In", "8c", 0, 0, 0], ["Ga", "4b", 0, 0.25, 0.375]], "relaxed_in": "r²SCAN", "starting_structure": "a calculated one from the Alexandria database"}, "values": {"sites": {"Ir": {"isomer_shift_mm_per_s": 0.21, "quadrupole_splitting_mm_per_s": -1.2, "Vzz_1e21_V_per_m2": -7.78, "asymmetry": 0, "Vzz_axis": "along c (towards a neighbouring Ga)"}}}, "ground_state": {"method": "r²SCAN", "program": "dft", "energy_above_hull_meV_per_atom": 83, "magnetic_order": "none"}, "notes_on_the_results": {"notes": ["The parameters are for atoms at rest. Velocities are for the γ ray of 73 keV. The splitting has the sign of eQVzz, for the ground level's tabulated quadrupole moment Q of +751 mb (Stone, IAEA, INDC(NDS)-0833, 2021).", "By Löwdin's projections in the DFT code, Ir's d orbitals hold 8.13 electrons, and dxy + dx²−y² − (dxz + dyz)/2 − dz² is +0.10, with z along the axis of Vzz. These counts move charge from anions to cations, so they compare only between sites with like neighbours, and to about 0.03 electron. A positive imbalance makes Vzz more positive, but uneven p orbitals, which aren't counted, often outweigh it.", "The isomer shift is against Ir metal, from the density at the nucleus by a straight line that is fitted to the measured shifts of 7 sites. So few sites make the known error itself unsure, and five of them are complex ions, which we calculated in salts of our own choice."]}, "run_times": {"this_property": ["r²SCAN single point with electric field gradients (8 atoms, 160 k-points): 16 s on 4 vCPUs (Intel Xeon).", "r²SCAN single point (8 atoms, 160 k-points): 12 s on 4 vCPUs (AMD EPYC).", "Together these used 1.9 vCPU-minutes."]}}